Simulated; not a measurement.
{"material": "P6₃/mmc ScTe(10-13) on C2/m CuAl(001)", "family": "joints between two conductors", "design": {"substrate": "CuAl", "film": "ScTe", "fit": 1}, "method": "One abrupt interface between two stoichiometric slabs in vacuum, at 0 K, with the film strained to the substrate. Indices are on the axes of each space group's standard setting. Each crystal was relaxed beforehand in r²SCAN+rVV10 in VASP. The learned potential PET-MAD ranked its faces and endings, and with D3 chose the arrangement, and but for magnetic metals and some other magnets set the film's thinning and inner displacements and each slab's far face, which DFT holds as they are. r²SCAN+rVV10 in our DFT code (PAW, 480 eV, dipole correction) relaxed up to 6 Å on each side of the interface, and the same atoms of each slab alone, for up to three pairs of endings. The values are those of the pair with the highest work of separation less the cost of its two cuts, which is the potential's less what the bare slabs gain in DFT.", "check_against_measurements": {"summary": "The works were compared with published values for 30 pairs. The 6 pairs of solid elements, whose values rest on estimated surface energies, were 0.27 J/m² off (root mean square), but the 24 of a metal on a carbide, nitride or boride, mostly measured as liquid drops and then raised by 28% (the median by which the solid metals' calculated surface energies exceed their liquids' measured surface tensions), were 1.3 J/m² too high on average, and their differences hardly beat predicting none (1.15 against 1.26 J/m²). The work functions of 41 faces, nearly all of elements, were 0.31 eV off, and 0.11 eV too low on average. Works between other compounds, and the distance, are unchecked. About a fifth of the library was added after this comparison: most of its magnets, ordered alloys and semimetals, every crystal of over 24 atoms, and those with Pr, Nd or a noble gas.", "properties": {"work of separation": {"bar": "missed, with an error in a change of 1.18 J/m², against a bar of 0.45 and 1.44 for predicting no change", "least_change_taken_as_resolved": "1.45 J/m²"}, "contact potential": {"bar": "missed, with an error in a change of 0.41 eV, against a bar of 0.30 and 0.82 for predicting no change", "least_change_taken_as_resolved": "0.45 eV"}}}, "warnings": ["Nothing tests how far the two crystals would react in time, or whether this interface could be grown. Other faces, endings or oxygen contents can give very different values."], "caution": "Some of these results are doubtful; see the notes after them.", "substrate": {"formula": "CuAl", "space_group": "C2/m", "lattice_lengths_A": [11.932, 4.062, 6.834], "face": "(001)", "cells_in_the_ending": 1, "outer_planes_before_relaxing": "Cu₂, Al₂ at 1.4 Å, Al at 1.7 Å, Cu₂ at 3.0 Å", "on_the_relaxed_bare_face": "each element's outermost atom lies at a depth of 0.0 Å for Cu and 1.1 Å for Al", "bare_work_function_eV": 4.48}, "film": {"formula": "ScTe", "space_group": "P6_3/mmc", "lattice_lengths_A": [4.122, 4.122, 13.718], "face": "(10-13)", "cells_in_the_ending": 1, "outer_planes_before_relaxing": "Sc, ScTe₂ at 0.4 Å, ScTe at 0.7 Å, Sc at 1.1 Å", "on_the_relaxed_bare_face": "each element's outermost atom lies at a depth of 0.0 Å for Sc and 0.3 Å for Te", "note": "The lattice lengths are the unstrained crystal's, and the bare levels the strained film's.", "bare_work_function_eV": 3.31}, "fit": "1 cell of ScTe(10-13) on 3 of CuAl(001), with [1-210] along [010], in 72.7 Å² and 130 atoms; the film is strained by +2.8% and −1.5% in the plane and +0.2% along its normal", "values": {"work_of_separation_J_per_m2": 2.18, "shortest_distance_across_A": 2.6, "contact_potential_eV": -1.17}, "standard_errors": {}, "definitions": {"work_of_separation_J_per_m2": "The energy to part the interface into two relaxed slabs, with the film still strained.", "shortest_distance_across_A": "The shortest distance between an atom of the substrate and one of the film.", "contact_potential_eV": "The film's work function less the substrate's, on the bare faces that join."}, "search": ["the learned potential PET-MAD, with D3's dispersion, relaxed 126 placings of 9 pairs of endings, and has a work of separation of 2.33 J/m² for this one", "CuAl ends, before relaxing and in one cell of its face, in Cu₂, Al₂ at 1.4 Å, Al at 1.7 Å, Cu₂ at 3.0 Å", "ScTe ends, before relaxing and in one cell of its face, in Sc, ScTe₂ at 0.4 Å, ScTe at 0.7 Å, Sc at 1.1 Å"], "other_endings": ["in the same DFT with ScTe ending in Sc, Te at 0.9 Å, Sc at 1.7 Å, ScTe₂ at 2.2 Å, which ranks 0.15 J/m² behind: contact potential −0.93 eV and work of separation 1.91 J/m², with a bare work function of 3.55 eV for ScTe and Te–Cu nearest across (its joined cell's furthest atom, of Sc, moved 2.67 Å; less sure, for a rearranged joined cell, a rearranged bare slab and the start of a reaction or of mixing)", "in the same DFT with CuAl ending in Cu₂, CuAl₂ at 1.3 Å, Cu₂ at 2.7 Å, which ranks 0.27 J/m² behind: contact potential −1.47 eV and work of separation 2.03 J/m², with a bare work function of 4.78 eV for CuAl and Sc–Cu nearest across (its joined cell's furthest atom, of Sc, moved 0.39 Å; less sure, for a rearranged bare slab)"], "bonding": "shortest distance across 2.60 Å (Sc–Cu, the film's atom first); contacts within 1.17 times their covalent radii and 0.7 Å of both atoms' shortest: Sc–Cu 19.3 per nm² at 2.60–3.25 Å, Te–Cu 8.3 per nm² at 2.63–3.08 Å, Sc–Al 12.4 per nm² at 2.85–3.27 Å", "structure": {"cell_A": [[4.062, 0.0, 0.0], [-2.031, 17.898, 0.0], [0.0, 0.0, 43.2]], "symbols": "Al Cu Al Cu Cu Al Al Al Cu Cu Al Cu Al Cu Cu Al Al Al Cu Cu Al Cu Al Cu Cu Al Al Al Cu Cu Al Cu Al Cu Cu Al Al Al Cu Cu Al Cu Al Cu Cu Al Al Al Cu Cu Al Cu Al Cu Cu Al Al Al Cu Cu Al Cu Al Cu Cu Al Al Al Cu Cu Al Cu Al Cu Cu Al Al Al Cu Cu Al Cu Al Cu Cu Al Al Al Cu Cu Te Sc Te Sc Te Sc Te Sc Te Sc Te Sc Te Sc Te Sc Te Sc Te Sc Te Sc Te Sc Te Sc Te Sc Te Sc Te Sc Te Sc Te Sc Te Sc Te Sc", "substrate_atoms": 90, "positions_from_the_learned_potential_A": [[2.02, 13.62, 6.59], [-0.01, 12.22, 6.6], [-0.01, 16.81, 6.74], [-0.0, 14.43, 7.74], [2.03, 15.97, 7.79], [-0.0, 12.12, 9.08], [2.03, 14.14, 9.33], [-0.0, 16.11, 9.57], [2.03, 12.26, 10.79], [-0.0, 13.87, 10.82], [2.03, 17.5, 12.08], [0.0, 16.06, 12.1], [2.03, 14.62, 12.13], [2.03, 12.28, 13.38], [-0.0, 13.92, 13.45], [-0.0, 16.0, 14.69], [-0.0, 12.04, 14.91], [2.03, 14.05, 15.12], [2.03, 16.14, 16.37], [-0.0, 17.77, 16.44], [0.0, 15.43, 17.7], [2.03, 14.01, 17.67], [0.0, 12.57, 17.71], [2.03, 16.26, 18.89], [0.0, 17.84, 18.99], [2.03, 14.09, 20.18], [0.0, 16.09, 20.55], [0.0, 12.05, 20.54], [0.01, 14.1, 21.79], [2.04, 15.77, 22.02], [2.02, 1.69, 6.59], [-0.01, 0.29, 6.6], [-0.01, 4.88, 6.74], [-0.0, 2.49, 7.74], [2.03, 4.04, 7.79], [-0.0, 0.19, 9.08], [2.03, 2.21, 9.33], [-0.0, 4.18, 9.57], [2.03, 0.32, 10.79], [-0.0, 1.93, 10.82], [2.03, 5.57, 12.08], [-0.0, 4.13, 12.1], [2.03, 2.68, 12.13], [2.03, 0.35, 13.38], [-0.0, 1.99, 13.45], [-0.0, 4.07, 14.69], [-0.0, 0.11, 14.91], [2.03, 2.12, 15.12], [2.03, 4.2, 16.37], [-0.0, 5.84, 16.44], [0.0, 3.5, 17.71], [2.03, 2.07, 17.7], [0.0, 0.67, 17.72], [2.03, 4.21, 19.01], [-0.0, 5.8, 19.05], [2.02, 2.01, 20.29], [-0.0, 4.04, 20.7], [4.06, 0.02, 20.72], [-0.01, 2.05, 21.96], [2.02, 3.61, 22.14], [-0.01, 7.65, 6.59], [2.02, 6.26, 6.6], [2.03, 10.85, 6.74], [2.03, 8.46, 7.74], [-0.0, 10.0, 7.79], [2.03, 6.15, 9.08], [-0.0, 8.17, 9.33], [2.03, 10.15, 9.57], [-0.0, 6.29, 10.79], [2.03, 7.9, 10.82], [-0.0, 11.54, 12.08], [2.03, 10.09, 12.1], [0.0, 8.65, 12.13], [0.0, 6.32, 13.38], [2.03, 7.95, 13.45], [2.03, 10.03, 14.69], [2.03, 6.08, 14.91], [0.0, 8.09, 15.12], [-0.0, 10.17, 16.37], [2.03, 11.81, 16.44], [2.03, 9.44, 17.71], [-0.0, 8.0, 17.71], [2.03, 6.56, 17.78], [0.0, 10.19, 18.96], [2.03, 11.88, 19.03], [0.02, 7.94, 20.24], [2.04, 10.07, 20.6], [2.03, 5.87, 20.81], [2.06, 8.01, 21.8], [0.01, 9.87, 21.91], [2.0, 10.16, 36.61], [1.99, 12.73, 35.35], [-0.04, 6.26, 35.45], [1.99, 4.2, 35.05], [-0.04, 2.07, 35.52], [1.99, 0.02, 34.91], [1.99, 15.68, 35.15], [-0.04, 9.26, 34.78], [-0.04, 12.06, 33.61], [-0.04, 14.97, 33.06], [1.99, 8.59, 32.63], [-0.04, 6.35, 32.51], [1.99, 4.23, 32.3], [-0.04, 2.11, 32.53], [-0.04, 17.88, 32.12], [1.99, 11.57, 31.7], [1.99, 14.4, 30.97], [1.99, 17.25, 30.12], [-0.04, 10.89, 29.77], [1.99, 8.7, 29.62], [-0.04, 6.58, 29.56], [1.99, 4.47, 29.5], [-0.04, 2.27, 29.35], [-0.04, 13.82, 29.0], [-0.04, 16.7, 28.09], [1.99, 1.65, 27.22], [1.99, 13.19, 26.99], [-0.04, 10.95, 26.99], [1.99, 8.84, 26.87], [-0.04, 6.73, 26.59], [2.0, 4.54, 26.34], [1.98, 16.13, 26.04], [-0.03, 1.11, 25.11], [-0.01, 4.08, 23.92], [-0.05, 15.38, 24.12], [2.03, 12.39, 22.54], [-0.01, 11.26, 24.24], [2.02, 9.18, 24.14], [-0.03, 7.07, 23.72], [2.02, 0.3, 22.9]], "relaxed_positions_A": [[2.02, 13.62, 6.59], [-0.01, 12.22, 6.6], [-0.01, 16.81, 6.74], [-0.0, 14.43, 7.74], [2.03, 15.97, 7.79], [-0.0, 12.12, 9.08], [2.03, 14.14, 9.33], [-0.0, 16.11, 9.57], [2.03, 12.26, 10.79], [-0.0, 13.87, 10.82], [2.03, 17.5, 12.08], [0.0, 16.06, 12.1], [2.03, 14.62, 12.13], [2.03, 12.28, 13.38], [0.0, 13.92, 13.45], [0.0, 16.0, 14.69], [0.0, 12.04, 14.91], [2.03, 14.05, 15.12], [2.03, 16.14, 16.37], [0.0, 17.77, 16.44], [-0.0, 15.45, 17.7], [2.03, 14.02, 17.68], [-0.0, 12.58, 17.7], [2.03, 16.27, 18.9], [-0.0, 17.87, 19.0], [2.03, 14.13, 20.24], [-0.0, 16.1, 20.56], [-0.0, 12.07, 20.54], [-0.0, 14.12, 21.83], [2.03, 15.82, 22.09], [2.02, 1.69, 6.59], [-0.01, 0.29, 6.6], [-0.01, 4.88, 6.74], [-0.0, 2.49, 7.74], [2.03, 4.04, 7.79], [-0.0, 0.19, 9.08], [2.03, 2.21, 9.33], [-0.0, 4.18, 9.57], [2.03, 0.32, 10.79], [-0.0, 1.93, 10.82], [2.03, 5.57, 12.08], [0.0, 4.13, 12.1], [2.03, 2.68, 12.13], [2.03, 0.35, 13.38], [0.0, 1.99, 13.45], [0.0, 4.07, 14.69], [0.0, 0.11, 14.91], [2.03, 2.12, 15.12], [2.03, 4.2, 16.37], [0.0, 5.84, 16.44], [-0.0, 3.53, 17.72], [2.03, 2.08, 17.72], [-0.0, 0.69, 17.72], [2.03, 4.2, 19.06], [-0.0, 5.81, 19.08], [2.02, 2.0, 20.38], [-0.01, 4.06, 20.76], [4.06, 0.04, 20.74], [-0.01, 2.05, 22.05], [2.02, 3.66, 22.19], [-0.01, 7.65, 6.59], [2.02, 6.26, 6.6], [2.03, 10.85, 6.74], [2.03, 8.46, 7.74], [-0.0, 10.0, 7.79], [2.03, 6.15, 9.08], [-0.0, 8.17, 9.33], [2.03, 10.15, 9.57], [-0.0, 6.29, 10.79], [2.03, 7.9, 10.82], [0.0, 11.54, 12.08], [2.03, 10.09, 12.1], [0.0, 8.65, 12.13], [0.0, 6.32, 13.38], [2.03, 7.95, 13.45], [2.03, 10.03, 14.69], [2.03, 6.08, 14.91], [0.0, 8.09, 15.12], [0.0, 10.17, 16.37], [2.03, 11.81, 16.44], [2.03, 9.44, 17.7], [0.0, 7.99, 17.71], [2.03, 6.53, 17.79], [0.0, 10.2, 18.94], [2.03, 11.92, 19.03], [0.02, 7.95, 20.27], [2.03, 10.1, 20.59], [2.03, 5.89, 20.83], [2.05, 8.06, 21.79], [0.0, 9.88, 21.93], [2.0, 10.14, 36.67], [2.0, 12.72, 35.41], [-0.03, 6.25, 35.51], [2.0, 4.18, 35.11], [-0.03, 2.05, 35.58], [2.0, 0.01, 34.97], [2.0, 15.67, 35.21], [-0.03, 9.24, 34.84], [-0.03, 12.05, 33.67], [-0.03, 14.96, 33.12], [2.0, 8.58, 32.69], [-0.03, 6.34, 32.57], [2.0, 4.22, 32.36], [-0.03, 2.1, 32.59], [-0.03, 17.86, 32.19], [2.0, 11.55, 31.76], [2.0, 14.39, 31.03], [2.0, 17.24, 30.18], [-0.03, 10.87, 29.83], [2.0, 8.69, 29.68], [-0.03, 6.57, 29.62], [2.0, 4.46, 29.56], [-0.03, 2.26, 29.41], [-0.03, 13.8, 29.06], [-0.03, 16.64, 28.13], [2.0, 1.59, 27.26], [2.0, 13.14, 27.07], [-0.03, 10.89, 27.03], [2.0, 8.8, 26.91], [-0.03, 6.72, 26.66], [2.0, 4.5, 26.41], [1.99, 16.13, 26.04], [-0.03, 1.07, 25.13], [-0.02, 4.05, 24.03], [-0.04, 15.28, 24.18], [2.02, 12.34, 22.53], [-0.01, 11.26, 24.28], [2.01, 9.14, 24.16], [-0.03, 7.02, 23.8], [2.02, 0.2, 22.97]], "largest_force_eV_per_A": 0.013}, "notes_on_the_results": {"warnings": ["The joined cell has rearranged, moving an atom of Sc in ScTe by 1.7 Å, and another search could end elsewhere.", "The crystals have begun to react or mix, and the values include that. These atoms have lost at least half of their shortest bonds to their own crystal, and are bonded to the other: 1 Sc of ScTe (from Te to Cu).", "Alone, the slab of ScTe has rearranged, moving an atom of Sc by 1.2 Å. Its bare levels are that slab's, and the work is measured against it."]}, "run_times": ["structure search with the learned potential PET-MAD and D3 (130 atoms): 550 s on 16 vCPUs (AMD EPYC).", "r²SCAN+rVV10 relaxation of a slab in our DFT code, 7 runs (40 to 130 atoms): 52 to 456 s each on 16 vCPUs (AMD EPYC, Intel Xeon).", "r²SCAN+rVV10 single point of a slab in our DFT code, 7 runs (40 to 130 atoms): 49 to 598 s each on 16 vCPUs (Intel Xeon)."]}